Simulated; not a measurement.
{"property": "hyperfine couplings of a paramagnetic defect, as ESR and ENDOR would see them", "host": "bixbyite In₂O₃", "formula": "In2O3", "defect": "Mo on a site of In", "symbol": "Mo_In", "charge": 2, "spin_S": "1/2", "lies_on": "site 2 of In's 2 kinds (6 O at a mean 2.19 Å in the crystal)", "method": "Every coupling is calculated by DFT, and not measured, in the plane-wave PAW program VASP 6.6.1 (a patched build), with the tensors as in Szász, Hornos, Marsman and Gali (Phys. Rev. B 88, 075202). Each is under its method's name: the screened hybrid HSE06; DD-PBE0, an unscreened hybrid with a share of 1/ε∞ = 0.232 of exact exchange (with ε∞ from r²SCAN in our DFT code); the meta-GGA r²SCAN; or the GGA PBEsol. With less exact exchange a trapped carrier tends to spread further. The cell has 160 sites, on r²SCAN's lattice from our DFT code, with one mean-value k-point, a cutoff of 400 eV and the PAW files In_d, Mo_sv_GW and O. The starting structure and the spin came from an earlier search over sites, shapes and spins, in r²SCAN and HSE06 in our DFT code. HSE06 relaxed it at that spin, aiming at forces under 0.05 eV/Å. Each method was then made self-consistent at that one structure and spin, from HSE06's orbitals. To show the one k-point's error, which is probably smaller in the hybrids, PBEsol was also run on a 2×2×2 Monkhorst–Pack mesh. The contact term includes VASP's perturbative term for the core's polarisation at Mo and O, which VASP finds with a GGA's potential in every method. It leaves out the frozen core's polarisation at In. The calculation is scalar-relativistic, with no spin–orbit coupling, and so has no g shift and no orbital term. It has no vibrations either. Nuclear spins, moments and abundances are from EasySpin's table, after Stone (IAEA INDC(NDS)-0658 and 0650).", "lab_check": "For transition-metal guests' own nuclei, the method missed its check against 28 measured couplings: HSE06's median error in a coupling's size was 39%, with 8 within 30%. DD-PBE0's was 39%, r²SCAN's 51% and PBEsol's 48%. Even the 16 d³ and d⁵ ions of V to Fe, which have little orbital moment, were all too small in size in HSE06, by 30 to 57%. The 5 d⁷ and d⁸ ions of Co, Ni and Cu, whose orbital term is left out, were all too large, by 15 to 216%. For nuclei other than transition-metal guests' own, the method passed its check against 73 measured couplings of 45 centres: HSE06's median error in a coupling's size was 7%, with 65 within 30%. DD-PBE0's was 7%, r²SCAN's 10% and PBEsol's 19%. HSE06's median error in 16 measured quadrupole couplings' sizes was 8%, and 58 of 71 centres had the point group of their source's model. Signs weren't checked, and many of the measured values were read from abstracts or from others' tables. Another 8 measured centres have no finished calculation.", "known_error": "In tests in HSE06 on a few centres, the largest coupling of the atom with the most spin changed by up to 7% in a cell twice as large (5 centres, in SiC, AlN, Si₃N₄ and HfO₂), by up to 3% with a higher cutoff and finer grids (9 centres), and by under 1% when relaxed further (10). In the first two of those tests, weaker couplings changed by up to 11% and 6%. All of those were at the Γ point. For five more centres in smaller cells of InGaZnO₄, In₂O₃ and ZnO, three of them at a mean-value point, the higher cutoff and finer grids changed none by over 4%. In narrower gaps the spin reaches further, and the errors are larger: for Se⁺ in Si, in PBEsol, 512 sites on a mesh changed the nearest Si's coupling by about 20%, and a weaker one by over a factor of two. Each PAW file was tested on a few small radicals or free ions, against all-electron X2C in PySCF in the same functional, with the coupling's operator by our own code. Each isotope below has VASP's error in a for the worst test with s-like spin, and for the worst with pure p or d spin, whose a comes from polarisation alone, where there was such a test. Those errors are percentages of the all-electron HSE06 value, and a positive one lies on the side away from zero. With p or d spin, much of r²SCAN's and PBEsol's difference from HSE06 in a is this error in the core's treatment, so b and the atoms' spins compare the functionals more fairly. The field gradients weren't tested in that way. Quadrupole couplings of B, Zn, Ga, Ge and In may be somewhat off. Searching 61 defects again, with three times the random moves, found a lower state at 7 of their 183 stable charges (4%).", "definitions": "Couplings are for H = S·A·I, with the state's whole spin S, and include the sign of the isotope's magnetic moment. The isotropic part a is the contact term. The axial part b is half of the dipolar principal value of largest size, so an axial tensor has a + 2b along its axis and a − b across it. At g = 2, 28.0 MHz splits a line by 1 mT. Vzz is the electric field gradient's principal value of largest size, and η is |Vxx − Vyy|/|Vzz|. In the methods other than HSE06, b and Vzz are from the principal values whose axes lie nearest to HSE06's. An atom's spin is the net spin, in electrons, of all the space that is nearer to it than to any other atom, so a vacancy's is shared among its neighbours. The parts by angular momentum are those within its PAW sphere, which misses much of a diffuse orbital and can take in some of a neighbour's. Places are in Å from the defect's middle. They and the axes are in the Cartesian frame of the primitive cell below. A small v is a vacancy.", "notes": ["In PBEsol on the mesh a level is partly filled, or a filled one lies above an empty one, so there the state isn't a gapped ground state at this spin.", "Spin lies in the d shell of Mo. Except in high-spin d⁵ and octahedral d³, the missing orbital term can change its couplings by up to a factor of three, or even their sign."], "structure_in_HSE06": {"in_words": "One Mo lies on a 6-fold site of In, with 6 O at 1.87 to 2.19 Å.", "atoms_as_element_x_y_z_spin": ["Mo 0.00 0.00 0.00 0.81", "O 1.34 0.58 -1.16 0.00", "O -1.35 0.58 1.16 0.00", "O 1.03 -1.36 0.90 0.05", "O -1.04 -1.36 -0.90 0.05", "O 1.16 1.26 1.37 0.02", "O -1.16 1.26 -1.37 0.02"]}, "spin_on_all_atoms_by_element": {"HSE06": {"In": 0.03, "Mo": 0.81, "O": 0.15}, "DD-PBE0": {"In": 0.03, "Mo": 0.81, "O": 0.16}, "r²SCAN": {"In": 0.04, "Mo": 0.79, "O": 0.16}, "PBEsol": {"In": 0.11, "Mo": 0.63, "O": 0.26}, "PBEsol on the mesh": {"In": 0.14, "Mo": 0.57, "O": 0.29}}, "isotopes": {"⁹⁵Mo": {"I": "5/2", "γ/2π_MHz/T": -2.788, "Q_barn": -0.022, "natural_abundance_percent": 15.92, "tests_on_radicals": {"with pure d spin": {"all_electron_a_in_HSE06_MHz": 182, "VASP's_error_percent": {"HSE06": -7, "r²SCAN": -14, "PBEsol": -7}}}}, "¹¹⁵In": {"I": "9/2", "γ/2π_MHz/T": 9.386, "Q_barn": 0.77, "natural_abundance_percent": 95.71, "tests_on_radicals": {"with s-like spin": {"all_electron_a_in_HSE06_MHz": 3007, "VASP's_error_percent": {"HSE06": -3, "r²SCAN": 0, "PBEsol": 1}}, "with pure p spin": {"all_electron_a_in_HSE06_MHz": -489, "VASP's_error_percent": {"HSE06": -3, "r²SCAN": 2, "PBEsol": -2}}, "VASP's_error_in_b_in_HSE06_percent": 0}}, "¹⁷O": {"I": "5/2", "γ/2π_MHz/T": -5.774, "Q_barn": -0.0256, "natural_abundance_percent": 0.038, "tests_on_radicals": {"with s-like spin": {"all_electron_a_in_HSE06_MHz": -275, "VASP's_error_percent": {"HSE06": 3, "r²SCAN": 15, "PBEsol": 6}}, "with pure p spin": {"all_electron_a_in_HSE06_MHz": -58.8, "VASP's_error_percent": {"HSE06": 5, "r²SCAN": 69, "PBEsol": 19}}, "VASP's_error_in_b_in_HSE06_percent": 2}}}, "about_the_shells": "No symmetry was imposed on the runs. The approximate point group has those of the crystal's operations that keep the nearby atoms within 0.07 Å (0.2 Å in a flexible network, if its bonds match), and the main spins and their couplings within 15%, in HSE06 or on a mesh if one was run. Spins and tensors are averaged over it, since the supercell and its k-point often have less symmetry than the defect. Where they split like nuclei by more than that, the group found is too low. A shell is the nuclei of one element that lie about as far from the defect's middle and whose principal values match within about 5% of the largest, by symmetry or by chance. Its values are their mean, and its place, neighbours and axis are those of one of them. Only the defect's own atoms, those with the most spin and the most strongly coupled are given, and none that lies nearly as close to the defect's image in the next cell. The values are for one frozen structure, whose spin can be gathered on fewer atoms than ESR finds. A real centre that hops or tunnels between like distortions shows their average, and one on another of the host's sites may differ.", "approximate_point_group": "C2", "shells": [{"nucleus": "⁹⁵Mo", "count": 1, "role": "the defect's own and the one with the most spin in HSE06", "place_Å": "0.00 0.00 0.00", "neighbours": "6 O at 1.87 to 2.19 Å", "spin_on_each_atom": {"HSE06": 0.813, "DD-PBE0": 0.809, "r²SCAN": 0.794, "PBEsol": 0.628, "PBEsol on the mesh": 0.568}, "spin_in_its_sphere_in_HSE06": {"s": 0.003, "d": 0.753, "f": 0.001}, "isotropic_a_MHz": {"HSE06": 91.8, "DD-PBE0": 93.8, "r²SCAN": 80.6, "PBEsol": 47.3, "PBEsol on the mesh": 42.9}, "core's_part_of_a_in_HSE06_MHz": 18.9, "axial_b_MHz": {"HSE06": 34.7, "DD-PBE0": 34.6, "r²SCAN": 31.4, "PBEsol": 26.8, "PBEsol on the mesh": 24.3}, "principal_values_in_HSE06_MHz": [161, 71.9, 42.3], "axis_of_b_in_HSE06": "0.80 0.00 -0.60", "quadrupole_coupling_eQVzz/h_MHz": {"HSE06": -3.39, "DD-PBE0": -3.35, "r²SCAN": -3.08, "PBEsol": -2.58, "PBEsol on the mesh": -2.25}, "η_in_HSE06": 0.27}, {"nucleus": "¹¹⁵In", "count": 2, "place_Å": "2.56 -0.27 2.21", "from_the_nearest_atom_with_the_most_spin_Å": 3.39, "neighbours": "6 O at 2.11 to 2.29 Å", "spin_on_each_atom": {"HSE06": 0.01, "DD-PBE0": 0.01, "r²SCAN": 0.012, "PBEsol": 0.016, "PBEsol on the mesh": 0.013}, "spin_in_its_sphere_in_HSE06": {"s": 0.007, "p": 0.004, "d": 0.001}, "isotropic_a_MHz": {"HSE06": 200, "DD-PBE0": 204, "r²SCAN": 274, "PBEsol": 393, "PBEsol on the mesh": 308}, "axial_b_MHz": {"HSE06": 5.17, "DD-PBE0": 5.25, "r²SCAN": 5.28, "PBEsol": 5.37, "PBEsol on the mesh": 4.73}, "principal_values_in_HSE06_MHz": [210, 195, 195], "axis_of_b_in_HSE06": "0.82 0.06 0.57", "quadrupole_coupling_eQVzz/h_MHz": {"HSE06": 129, "DD-PBE0": 129, "r²SCAN": 123, "PBEsol": 128, "PBEsol on the mesh": 129}, "η_in_HSE06": 0.71}, {"nucleus": "¹¹⁵In", "count": 2, "place_Å": "-2.54 2.30 -0.06", "from_the_nearest_atom_with_the_most_spin_Å": 3.43, "neighbours": "6 O at 2.14 to 2.42 Å", "spin_on_each_atom": {"HSE06": 0.003, "DD-PBE0": 0.003, "r²SCAN": 0.003, "PBEsol": 0.004, "PBEsol on the mesh": 0.005}, "spin_in_its_sphere_in_HSE06": {"s": 0.002, "p": 0.001}, "isotropic_a_MHz": {"HSE06": 56.2, "DD-PBE0": 57.2, "r²SCAN": 73.4, "PBEsol": 88.2, "PBEsol on the mesh": 117}, "axial_b_MHz": {"HSE06": 0.97, "DD-PBE0": 0.97, "r²SCAN": 0.93, "PBEsol": 0.78, "PBEsol on the mesh": 0.79}, "principal_values_in_HSE06_MHz": [58.2, 55.3, 55.2], "axis_of_b_in_HSE06": "0.84 -0.52 -0.17", "quadrupole_coupling_eQVzz/h_MHz": {"HSE06": 217, "DD-PBE0": 216, "r²SCAN": 205, "PBEsol": 208, "PBEsol on the mesh": 207}, "η_in_HSE06": 0.39}, {"nucleus": "¹¹⁵In", "count": 2, "place_Å": "0.29 2.28 -2.55", "from_the_nearest_atom_with_the_most_spin_Å": 3.44, "neighbours": "6 O at 2.10 to 2.44 Å", "spin_on_each_atom": {"HSE06": 0.001, "DD-PBE0": 0.001, "r²SCAN": 0.002, "PBEsol": 0.002, "PBEsol on the mesh": 0.003}, "spin_in_its_sphere_in_HSE06": {"s": 0.001}, "isotropic_a_MHz": {"HSE06": 33.0, "DD-PBE0": 33.3, "r²SCAN": 42.7, "PBEsol": 57.2, "PBEsol on the mesh": 81.8}, "axial_b_MHz": {"HSE06": 0.58, "DD-PBE0": 0.58, "r²SCAN": 0.54, "PBEsol": 0.47, "PBEsol on the mesh": 0.45}, "principal_values_in_HSE06_MHz": [34.2, 32.5, 32.4], "axis_of_b_in_HSE06": "-0.21 -0.49 0.85", "quadrupole_coupling_eQVzz/h_MHz": {"HSE06": -91.5, "DD-PBE0": -91.6, "r²SCAN": -88.0, "PBEsol": -88.8, "PBEsol on the mesh": -88.0}, "η_in_HSE06": 0.73}, {"nucleus": "¹¹⁵In", "count": 2, "place_Å": "-2.54 -0.34 2.90", "from_the_nearest_atom_with_the_most_spin_Å": 3.87, "neighbours": "6 O at 2.10 to 2.30 Å", "spin_on_each_atom": {"HSE06": 0.001, "DD-PBE0": 0.001, "r²SCAN": 0.002, "PBEsol": 0.003, "PBEsol on the mesh": 0.003}, "spin_in_its_sphere_in_HSE06": {"s": 0.001, "p": 0.001}, "isotropic_a_MHz": {"HSE06": 20.0, "DD-PBE0": 20.1, "r²SCAN": 30.1, "PBEsol": 76.5, "PBEsol on the mesh": 74.0}, "axial_b_MHz": {"HSE06": 0.82, "DD-PBE0": 0.83, "r²SCAN": 0.89, "PBEsol": 0.89, "PBEsol on the mesh": 0.72}, "principal_values_in_HSE06_MHz": [21.6, 19.2, 19.0], "axis_of_b_in_HSE06": "-0.66 -0.06 0.75", "quadrupole_coupling_eQVzz/h_MHz": {"HSE06": -163, "DD-PBE0": -163, "r²SCAN": -156, "PBEsol": -156, "PBEsol on the mesh": -157}, "η_in_HSE06": 0.63}, {"nucleus": "¹⁷O", "count": 2, "place_Å": "-1.04 -1.36 -0.90", "from_the_nearest_atom_with_the_most_spin_Å": 1.93, "neighbours": "1 Mo at 1.93 Å and 3 In at 2.29 to 2.36 Å", "spin_on_each_atom": {"HSE06": 0.048, "DD-PBE0": 0.049, "r²SCAN": 0.05, "PBEsol": 0.047, "PBEsol on the mesh": 0.042}, "spin_in_its_sphere_in_HSE06": {"p": 0.021}, "isotropic_a_MHz": {"HSE06": -2.92, "DD-PBE0": -2.9, "r²SCAN": -7.81, "PBEsol": -6.96, "PBEsol on the mesh": -5.94}, "core's_part_of_a_in_HSE06_MHz": 3.99, "axial_b_MHz": {"HSE06": -7.95, "DD-PBE0": -7.92, "r²SCAN": -7.55, "PBEsol": -6.77, "PBEsol on the mesh": -5.91}, "principal_values_in_HSE06_MHz": [-18.8, 6.25, 3.82], "axis_of_b_in_HSE06": "0.49 -0.59 0.64", "quadrupole_coupling_eQVzz/h_MHz": {"HSE06": 2.6, "DD-PBE0": 2.57, "r²SCAN": 2.5, "PBEsol": 2.09, "PBEsol on the mesh": 1.94}, "η_in_HSE06": 0.02}, {"nucleus": "¹¹⁵In", "count": 2, "caution": "Some of these results are doubtful; see the notes after them.", "place_Å": "-2.56 -2.83 0.01", "from_the_nearest_atom_with_the_most_spin_Å": 3.82, "neighbours": "6 O at 2.16 to 2.31 Å", "spin_on_each_atom": {"HSE06": 0.001, "DD-PBE0": 0.001, "r²SCAN": 0.001, "PBEsol": 0.001, "PBEsol on the mesh": 0.002}, "isotropic_a_MHz": {"HSE06": 8.49, "DD-PBE0": 8.61, "r²SCAN": 9.06, "PBEsol": 6.95, "PBEsol on the mesh": 48.9}, "axial_b_MHz": {"HSE06": 0.65, "DD-PBE0": 0.66, "r²SCAN": 0.71, "PBEsol": 0.59, "PBEsol on the mesh": 0.59}, "principal_values_in_HSE06_MHz": [9.78, 7.93, 7.74], "axis_of_b_in_HSE06": "0.90 0.43 -0.07", "quadrupole_coupling_eQVzz/h_MHz": {"HSE06": 173, "DD-PBE0": 172, "r²SCAN": 163, "PBEsol": 168, "PBEsol on the mesh": 169}, "η_in_HSE06": 0.44, "notes_on_the_results": {"caution": ["Between the one k-point and the mesh, PBEsol differs by over a third in this shell's largest hyperfine coupling, so every method is rough there."]}}, {"nucleus": "¹¹⁵In", "count": 1, "place_Å": "0.00 5.12 0.00", "from_the_nearest_atom_with_the_most_spin_Å": 5.12, "neighbours": "6 O at 2.17 to 2.22 Å", "spin_on_each_atom": {"HSE06": 0.0, "DD-PBE0": 0.0, "r²SCAN": 0.001, "PBEsol": 0.002, "PBEsol on the mesh": 0.003}, "isotropic_a_MHz": {"HSE06": 7.44, "DD-PBE0": 7.64, "r²SCAN": 14.1, "PBEsol": 56.7, "PBEsol on the mesh": 68.2}, "axial_b_MHz": {"HSE06": 0.24, "DD-PBE0": 0.24, "r²SCAN": 0.26, "PBEsol": 0.18, "PBEsol on the mesh": 0.23}, "principal_values_in_HSE06_MHz": [7.91, 7.21, 7.18], "axis_of_b_in_HSE06": "0.00 1.00 0.00", "quadrupole_coupling_eQVzz/h_MHz": {"HSE06": -82.9, "DD-PBE0": -82.8, "r²SCAN": -79.1, "PBEsol": -81.9, "PBEsol on the mesh": -81.6}, "η_in_HSE06": 0.43}], "agreement_between_methods": {"about": "Each is against HSE06. The overlap is 1 − Σ|s − s′|/Σ(|s| + |s′|) over all atoms, and is 1 where their spins are the same. The counts and the mean are over the shells above that have a principal value of 5 MHz or more in HSE06, and the mean is of the changes' sizes, in the principal value whose axis lies nearest to that of HSE06's largest. DD-PBE0 has nearly HSE06's share of exact exchange in this host, so their agreement is little test.", "DD-PBE0": {"overlap_of_the_atoms'_spins": 1.0, "shells_with_the_same_sign_of_a": "8 of 8", "same_strongest_shell": true, "mean_change_in_the_largest_principal_value_percent": 1}, "r²SCAN": {"overlap_of_the_atoms'_spins": 0.98, "shells_with_the_same_sign_of_a": "8 of 8", "same_strongest_shell": true, "mean_change_in_the_largest_principal_value_percent": 33}, "PBEsol": {"overlap_of_the_atoms'_spins": 0.81, "shells_with_the_same_sign_of_a": "8 of 8", "same_strongest_shell": true, "mean_change_in_the_largest_principal_value_percent": 145}}, "host_crystal": {"space_group": "Ia-3", "primitive_cell_Å": ["5.0785 5.0785 5.0785", "5.0785 -5.0785 -5.0785", "-5.0785 5.0785 -5.0785"], "supercell_matrix": [[-1, 1, 0], [-1, -1, -2], [-1, -2, -1]], "nearest_image_Å": 14.4}, "run_times": ["a rough start in PBEsol or PBEsol+U, an HSE06 relaxation, and the couplings in HSE06 and then in the three other methods, and in PBEsol on a mesh, in VASP (160 atoms): 37,684 s on 32 vCPUs (AMD EPYC)."]}